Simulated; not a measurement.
{"formula": "Bi2WO4(TeO3)2", "space_group": "C2/c", "property": "Bader charges", "method": {"name": "r²SCAN+rVV10, with Bader's analysis of the density", "program": "our DFT code", "known_error": "In our tests on over 100 crystals, our DFT code's and VASP's mean charges of an element differed by 0.01 e in the median, and by about 0.3 e at most, in perchlorates, where our DFT code's match a calculation with all the electrons."}, "notes": ["Sites are numbered by element in the order of the structure's list, and are given only where an element's atoms differ by 0.05 e or more.", "A Bader charge is not an oxidation state: in a salt it's usually smaller, and in an alloy it also counts how the atoms share the space.", "Our own script averages the atoms' charges, and gives any maximum of the density on a bond between two like atoms of a non-metal or metalloid to those atoms.", "The values leave out spin–orbit coupling.", "The remaining notes are on the crystal's structure and ground state.", "Without spin–orbit coupling, a wide gap in r²SCAN+rVV10 of an oxide of Bi is typically within about 10% of the measured edge of absorption.", "With spin–orbit coupling a gap in r²SCAN+rVV10 is usually too narrow, so it needn't be nearer the real one than the gap without."], "caution": "The crystal's structure or ground state is in some doubt; see the notes after the results.", "values": {"mean_charges_e": {"Bi": 2.09, "W": 3.08, "Te": 2.4, "O": -1.21}, "charges_of_unlike_sites_e": {"O1": -1.2, "O2": -1.24, "O3": -1.08, "O4": -1.26, "O5": -1.25}, "mean_basin_volumes_Å3": {"Bi": 17.5, "W": 9.1, "Te": 17.0, "O": 13.5}}, "structure": {"cell": {"a": 12.478, "b": 5.584, "c": 12.224, "beta": 91.19}, "sites": [["Bi", "8f", 0.0921, 0.2443, 0.0463], ["W", "4e", 0, 0.8142, 0.25], ["Te", "8f", 0.1928, 0.2682, 0.3581], ["O", "8f", 0.0021, 0.0961, 0.8998], ["O", "8f", 0.0761, 0.3942, 0.4383], ["O", "8f", 0.1101, 0.3849, 0.7409], ["O", "8f", 0.1156, 0.1096, 0.2453], ["O", "8f", 0.2186, -0.0024, 0.4499]], "relaxed_in": "r²SCAN+rVV10", "starting_structure": "a calculated one from the Materials Project"}, "ground_state": {"method": "r²SCAN+rVV10", "program": "our DFT code", "energy_above_hull_meV_per_atom": 0, "magnetic_order": "none"}, "notes_on_the_results": {"notes": ["The remaining notes are on the crystal's structure and ground state.", "The ground state's band edges weren't searched for again with spin–orbit coupling, so its gap with that may be too wide."]}, "run_times": {"this_property": ["Our DFT code, r²SCAN+rVV10 single point with Bader charges (30 atoms, 108 k-points): 27 s on 16 vCPUs (AMD EPYC)."]}}